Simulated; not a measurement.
{"formula": "La3Ru2Ga7", "space_group": "Cmmm", "property": "optical response and colour of a metal", "method": {"name": "r²SCAN", "program": "dft", "known_error": "In our tests on 21 metals, its reflectance near 633 nm missed the measured one by 4 percentage points in the median, but by 19 to 28 in copper, TiN and AuAl₂, and in an earlier test by 38 in VN."}, "notes": ["The spectrum is that of independent particles, without local fields or spin–orbit coupling. The free electrons' damping isn't calculated, but taken as 0.1 eV. The transitions between bands are smeared by 0.1 eV, and their lifetimes, which would smooth peaks and dips, are left out.", "A reflectance is a flat surface's at normal incidence, and the colour is that of its mirror reflection in daylight. They and ε are means over polarisations. The film is free-standing and has that mean ε, and the sunlight is AM1.5G. The sphere is far smaller than the wavelength, and a value for a range is a mean over photon energy.", "r²SCAN misplaces the f levels of La, so the transitions from or to them are unreliable.", "The lowest plasmon is taken as the first energy at which ε₁ rises through zero with an ε₂ under 2, or under 5 if that zero is sharp. The strongest peak of energy loss can lie far higher. Over 8 eV ε₁ often grazes zero, so the plasmon can be many eV wide, and another zero could have counted. Its energy hasn't been tested against measurement."], "values": {"unscreened_plasma_energy_of_free_electrons_eV": 2.27, "least_unscreened_plasma_energy_over_polarisations_eV": 2.11, "polarisation_of_plasmon_and_onset": "along a", "lowest_plasmon_eV": 13.22, "interband_onset_eV": null, "reflectance_percent": {"450 nm": 48, "550 nm": 47, "633 nm": 48, "650 nm": 47}, "permittivity_at_633_nm": {"ε1": 8.1, "ε2": 20}, "interband_ε2": {"0.5 eV": 36, "0.75 eV": 34, "1 eV": 24, "1.25 eV": 20, "1.5 eV": 20, "2 eV": 20, "3 eV": 14, "5 eV": 8.1}, "colour_CIELAB": {"L*": 75, "a*": 1, "b*": 0, "C*": 1}, "sunlight_absorbed_by_an_opaque_piece_percent": 50, "daylight_through_a_10_nm_film_percent": 25, "width_of_hyperbolic_range_eV": 0.0, "absorption_of_a_small_sphere_in_water_um2_per_um3": {"400 to 700 nm": 13, "700 to 1350 nm": 5.3}, "mean_interband_ε2_from_800_to_2500_nm": 26}, "structure": {"cell": {"a": 4.696, "b": 23.453, "c": 4.728}, "sites": [["La", "2a", 0, 0, 0], ["La", "4i", 0, 0.1857, 0], ["Ru", "4j", 0, 0.3982, 0.5], ["Ga", "2c", 0.5, 0, 0.5], ["Ga", "4i", 0, 0.4055, 0], ["Ga", "4j", 0, 0.0963, 0.5], ["Ga", "4j", 0, 0.2847, 0.5]], "relaxed_in": "r²SCAN", "starting_structure": "a calculated one from the Alexandria database"}, "ground_state": {"method": "r²SCAN", "program": "dft", "energy_above_hull_meV_per_atom": 98, "magnetic_order": "none"}, "notes_on_the_results": {"notes": ["The free electrons' plasma energy is 2.27 eV (2.6 along a, 2.1 along b and 2.1 along c). The plasmon is given for light polarised along a, where the crystal conducts best. That polarisation's ε₁ first rises through zero at 0.67 eV, but with an ε₂ of 34 that is too damped to count as a plasmon. The lowest zero that is sharp, or has little loss, is the plasmon at 13.22 eV.", "For light polarised along a, the ε₂ of the transitions between bands is already over 1 at 0.3 eV, the lowest energy that is looked at, so no onset is given. A clear window, in which it stays under 1 just above the plasmon, is looked for only where the plasmon lies under 5 eV.", "At 633 nm, depending on the polarisation, it reflects 53% along a, 43% along b and 50% along c, a contrast of 10 points.", "The absorption of a small sphere of it in water has no strong, clear peak between 0.5 and 5 eV, but rises to 67 μm² per μm³ by 5 eV. The sphere's plasmon needs ε₁ near −3.5 and a small ε₂.", "From 3.67 eV to 4.05 eV, ε₁ is negative for one polarisation and positive for another, and that is the widest of several such stretches. But to count as hyperbolic it has to be larger in size than ε₂ in both, and no such range is 0.05 eV wide. Within that stretch it comes nearest at 3.84 eV, where ε is −0.26 + 16i along a, −3.4 + 15i along b and 3.3 + 14i along c."]}, "run_times": {"this_property": ["r²SCAN single point with independent-particle optics (12 atoms, 270 k-points, 135-point k-mesh for the optics, 199 bands, k·p interpolation between the k-points): 4.0 min on 4 vCPUs (Intel Xeon)."]}}